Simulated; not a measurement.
{"formula": "Rb3LaY2S6", "space_group": "C2/m", "property": "effective masses", "method": {"name": "r²SCAN+rVV10 without spin–orbit coupling or phonons, as the bare bands' conductivity masses, averaged over each edge's carriers at 300 K", "program": "The DFT code and BoltzTraP2 26.3.1", "known_error": "In our tests against HSE06 with spin–orbit coupling, r²SCAN's mean masses were 8% off for the electrons of 12 semiconductors and 13% off for the holes of nine, which were mostly too light."}, "notes": ["A carrier's mass is the harmonic mean over directions.", "The distance to the next band is the least at one k-point, among the states within 0.1 eV of the edge.", "Coordinates of k are in the reciprocal axes of the conventional cell.", "The remaining notes are on the crystal's structure and ground state.", "The gap in r²SCAN+rVV10 is typically 20 to 30% too narrow, by our tests."], "values": {"electron_mass_mₑ": 0.61, "electron_masses_by_direction_mₑ": {"along b": 0.57, "at 8° from a": 0.58, "at 8° from the normal to the ab plane": 0.69}, "electron_density_of_states_mass_mₑ": 1.4, "effective_density_of_conduction_states_at_300_K_per_cm3": 4e+19, "conduction_bottom_at": "zone-boundary point k = (0, 1, 0)", "distance_to_the_next_conduction_band_eV": 0.34, "hole_mass_mₑ": 1.1, "hole_masses_by_direction_mₑ": {"along a": 0.77, "along b": 0.78, "normal to the ab plane": 4.4}, "hole_density_of_states_mass_mₑ": 2.0, "effective_density_of_valence_states_at_300_K_per_cm3": 7.2e+19, "valence_top_at": "Γ", "distance_to_the_next_valence_band_eV": 0.0}, "structure": {"cell": {"a": 7.153, "b": 12.389, "c": 7.976, "beta": 107.42}, "sites": [["Rb", "2a", 0, 0, 0], ["Rb", "4g", 0, 0.3355, 0], ["La", "2d", 0, 0.5, 0.5], ["Y", "4h", 0, 0.1668, 0.5], ["S", "4i", 0.2196, 0, 0.6957], ["S", "8j", 0.2384, 0.3271, 0.6963]], "relaxed_in": "r²SCAN+rVV10", "starting_structure": "a calculated one from the Alexandria database"}, "ground_state": {"method": "r²SCAN+rVV10", "program": "dft", "energy_above_hull_meV_per_atom": 7, "magnetic_order": "none"}, "notes_on_the_results": {"notes": ["Two bands meet at the valence top, to within 5 meV."]}, "run_times": {"this_property": ["r²SCAN+rVV10 single point with band energies, 6 runs (12 atoms, 30 k-points): from 5 s (bands at 140 k-points) to 47 s (bands at 259 k-points) on 16 vCPUs, summing to 2.3 min.", "BoltzTraP2, band interpolation and Boltzmann transport (12 atoms, 8 bands, 702 irreducible k-points): 26 s on 4 vCPUs (AMD EPYC).", "Together these used 38 vCPU-minutes."]}}